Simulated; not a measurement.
{"material": "amorphous SiO₂/largely crystalline HfO₂ with an oxide layer of 75% Al and 25% Sn", "family": "dipole layers between amorphous silica and largely crystalline hafnia", "design": {"dopant": "Sn", "codopant": "Al", "share": 75}, "added_cations_1e14_per_cm2": {"Al": 5.44, "Sn": 1.81}, "method": "Learned potentials made this structure. NEP89 quenched the two films, and PET-MAD relaxed them, and then, with every mass set to 25 u, melted the middle of the stack at 5000 K, held it at 3200 K for 4.5 ps, cooled it to 1400 K in 9 ps and then to 100 K, and relaxed it. r²SCAN at 500 eV (PAW, Γ point, dipole correction) then relaxed it for up to 12 steps, towards 0.12 eV/Å. Atoms tagged 0 stayed where the potentials put them, and those tagged 2 moved as one body. The undoped stacks' and crystalline oxides' values were calculated beforehand in the DFT code, with the same PAW files. A threshold shift is the vacuum step of a blank, which is the same stack with a layer of HfO₂, less this stack's.", "check_against_measurements": "This method missed its check: for six elements, differences between mean shifts were 0.32 V off, where 0.25 was allowed and predicting no change gives 0.44. That supports a large change's direction, and not its size. The other quantities are unchecked. Measured with Al alone, in other stacks: +40 mV for each 10¹⁴/cm² (Suarez-Segovia et al., IEEE Electron Device Letters), and +0.12 V for 0.56 nm of its oxide (Zheng et al., IEEE Transactions on Electron Devices, 2022). No measured shift was compared for Sn.", "limits": "There is no silicon channel, gate metal or fixed charge, and the layer was put at the interface by hand. The potentials have no explicit long-range electrostatics. PET-MAD's energies favour large dipoles more than r²SCAN's do, so it probably exaggerates differences between layers. The slab's free faces can set its gap. The melt's height is fixed by an assumed volume for each oxide, which the added thickness mostly repeats.", "note": "This is one small glass. Its step scatters from glass to glass by 0.6 to 1.2 V, depending on the layer, so only the mean of many is a prediction. A state's shares are as the DFT code divides it among the atoms, and another division would give other shares.", "zero_of_the_shifts": "The blank only adds HfO₂ to HfO₂, which should shift nothing, yet its vacuum step lies 0.26 ± 0.05 V from that of the stack with no layer, for an unknown cause. So the zero of these shifts is unsure by about that much, and those from the blank were mostly more negative than the measured ones. This layer's mean shift is negative from the blank and positive from the stack with no layer, so the calculation doesn't show which way it moves a threshold.", "threshold_shift_of_all_cells_V": {"mean": -0.05, "standard_error": 0.076, "cells": 117, "mean_from_the_stack_with_no_layer": 0.253}, "r2SCAN": {"vacuum_step_hafnia_less_silica_eV": -0.873, "slab_gap_eV": 3.13, "highest_filled_state_shares": {"Si": 0.0, "O": 0.95, "Hf": 0.05, "Sn": 0.0, "Al": 0.0}, "lowest_empty_state_shares": {"Si": 0.03, "O": 0.55, "Hf": 0.07, "Sn": 0.33, "Al": 0.02}, "threshold_shift_V": -0.753, "largest_force_left_eV_per_angstrom": 0.076, "dopants": {"Al": {"effective_coordination_number": 4.18, "oxygen_bond_angstrom": 1.797, "share_of_its_oxygens_on_Si": 0.32, "share_of_its_oxygens_on_Hf": 0.59}, "Sn": {"effective_coordination_number": 4.79, "oxygen_bond_angstrom": 2.021, "share_of_its_oxygens_on_Si": 0.2, "share_of_its_oxygens_on_Hf": 0.8}}, "Si_O_Si_bridges": 43, "oxygens_on_one_Si": 10, "O_O_bonds": 0}, "structure_from_the_learned_potentials": {"cell_angstrom": [10.5, 10.5, 29.0], "elements": "Si Si O O Si O O Si O Si Si Si O O O O Si Si O O O O Si O O O O O Si O Si O O O O O Si O Si O Si O O O O O O O O O Si O Si Si Si Si O Si O O O O O Si Si O O O O O O Si O O O O O O Hf O O O O O Hf O O Hf O Hf O O Hf O O O Hf Hf O Hf Hf O O Hf O O O O Hf Hf O Hf Hf Hf O O O O Hf O O O O O O O Hf O Hf Hf O O Hf O O O O Hf Hf Hf O Hf O O Sn Al O Al O O O O Al O Al O Al Al O O Sn O O O O", "tags": "100111101110010111010010101001011010100111000111111010001110000100111010112212212112222221111121121222211212222121211112221111112122212121211122111111111111111111111", "positions_angstrom": [[4.912, 4.824, 14.087], [10.06, 7.42, 6.436], [2.42, 7.739, 7.574], [3.589, 7.889, 9.817], [10.362, 0.711, 12.748], [0.801, 3.442, 9.652], [8.446, 5.817, 10.266], [6.4, 3.985, 6.982], [5.093, 10.243, 10.455], [4.044, 0.836, 11.102], [7.616, 1.482, 12.717], [7.18, 6.887, 6.13], [9.618, 8.591, 7.488], [8.894, 0.701, 13.408], [2.889, 2.609, 8.498], [0.664, 9.42, 9.957], [10.275, 3.117, 10.844], [7.799, 4.394, 9.766], [6.654, 5.325, 6.04], [0.132, 4.145, 12.058], [2.307, 5.9, 5.779], [6.117, 7.909, 5.399], [5.046, 3.783, 11.119], [0.992, 3.598, 6.972], [4.142, 4.556, 10.055], [8.722, 7.001, 5.57], [10.216, 7.258, 11.483], [6.251, 1.048, 8.546], [8.091, 9.01, 7.852], [4.77, 2.242, 10.774], [3.432, 8.661, 8.424], [2.482, 0.761, 10.605], [3.207, 10.15, 14.873], [0.709, 1.144, 8.42], [6.545, 4.193, 10.754], [4.889, 4.062, 7.552], [8.613, 6.554, 11.71], [2.571, 5.163, 8.253], [4.986, 8.916, 6.024], [2.161, 8.407, 11.89], [1.596, 0.138, 9.376], [7.301, 7.452, 12.016], [0.806, 8.001, 5.532], [0.138, 6.085, 7.197], [6.625, 2.439, 6.401], [5.399, 3.682, 15.133], [7.289, 0.885, 11.22], [5.889, 6.109, 13.94], [10.403, 1.584, 11.387], [8.854, 3.233, 10.097], [3.212, 7.305, 11.269], [2.778, 10.134, 8.417], [0.653, 8.671, 11.402], [1.266, 2.675, 8.307], [3.678, 4.028, 8.618], [6.469, 0.862, 6.921], [2.323, 5.972, 11.353], [5.956, 7.436, 12.974], [6.405, 1.355, 13.814], [7.447, 4.266, 8.182], [7.717, 10.283, 6.865], [4.834, 8.659, 7.63], [3.55, 8.438, 5.337], [6.594, 0.176, 9.906], [1.484, 5.181, 7.027], [7.299, 7.582, 7.615], [4.67, 4.162, 12.634], [7.634, 9.51, 9.364], [8.92, 5.694, 13.014], [5.354, 0.035, 5.996], [4.599, 7.31, 12.1], [2.321, 7.546, 5.96], [1.684, 2.914, 17.136], [8.52, 2.777, 17.322], [3.622, 4.339, 23.612], [6.067, 7.833, 23.659], [7.993, 8.996, 17.671], [6.387, 6.081, 21.847], [7.504, 0.833, 22.127], [5.288, 6.997, 18.522], [3.666, 6.078, 21.651], [5.905, 3.318, 17.601], [3.947, 2.025, 18.364], [8.921, 9.581, 21.65], [7.505, 4.332, 22.133], [8.875, 7.834, 23.608], [3.621, 0.834, 23.602], [2.256, 7.83, 22.129], [6.062, 0.829, 23.652], [1.14, 4.355, 18.477], [2.231, 0.498, 20.024], [7.18, 1.446, 19.681], [6.287, 8.767, 18.521], [4.862, 10.095, 19.173], [8.869, 0.835, 23.604], [7.281, 7.695, 19.977], [1.907, 6.037, 15.56], [10.169, 6.081, 23.236], [0.538, 2.664, 19.454], [2.256, 4.332, 22.133], [4.92, 9.579, 23.231], [6.386, 2.583, 21.845], [1.141, 9.582, 21.849], [3.903, 3.312, 16.605], [3.095, 5.059, 17.617], [6.066, 4.328, 23.663], [2.792, 2.461, 15.015], [8.914, 2.586, 21.651], [4.918, 6.08, 23.239], [2.252, 0.833, 22.131], [3.665, 2.589, 21.652], [6.901, 5.857, 19.277], [7.507, 7.831, 22.132], [1.281, 1.179, 18.388], [1.137, 6.081, 21.842], [5.315, 9.46, 16.786], [2.665, 10.185, 17.68], [9.643, 4.509, 18.766], [5.594, 2.739, 19.565], [8.873, 4.339, 23.609], [3.669, 9.579, 21.646], [1.136, 2.582, 21.842], [7.964, 4.105, 15.156], [2.788, 7.896, 19.875], [2.261, 4.716, 20.03], [7.456, 4.0, 19.98], [8.951, 2.58, 19.389], [7.681, 5.892, 17.503], [10.168, 9.581, 23.238], [3.661, 6.075, 19.43], [0.817, 7.829, 23.659], [0.812, 0.833, 23.66], [4.918, 2.582, 23.238], [4.985, 1.366, 16.165], [0.816, 4.329, 23.659], [0.065, 9.645, 12.51], [3.625, 7.832, 23.601], [9.058, 4.73, 16.777], [10.167, 2.582, 23.236], [6.926, 2.545, 15.972], [5.132, 4.725, 19.763], [9.166, 10.272, 16.857], [6.392, 9.58, 21.839], [8.915, 6.083, 21.65], [5.721, 10.293, 14.993], [4.349, 0.349, 17.564], [10.386, 8.874, 16.105], [9.1, 4.074, 13.703], [6.049, 8.792, 13.826], [3.942, 0.775, 12.685], [2.578, 7.674, 16.232], [10.397, 3.626, 14.934], [3.294, 9.597, 19.859], [9.824, 0.654, 18.578], [1.013, 2.357, 15.39], [8.15, 2.988, 12.71], [0.858, 5.769, 12.259], [2.842, 1.067, 13.929], [0.627, 0.824, 16.297], [1.047, 1.26, 13.735], [1.768, 9.422, 16.002], [0.446, 5.531, 16.869], [7.558, 0.568, 15.928], [1.059, 6.307, 13.878], [3.532, 5.09, 14.912]]}, "structure_after_r2SCAN": {"cell_angstrom": [10.5, 10.5, 29.0], "elements": "Si Si O O Si O O Si O Si Si Si O O O O Si Si O O O O Si O O O O O Si O Si O O O O O Si O Si O Si O O O O O O O O O Si O Si Si Si Si O Si O O O O O Si Si O O O O O O Si O O O O O O Hf O O O O O Hf O O Hf O Hf O O Hf O O O Hf Hf O Hf Hf O O Hf O O O O Hf Hf O Hf Hf Hf O O O O Hf O O O O O O O Hf O Hf Hf O O Hf O O O O Hf Hf Hf O Hf O O Sn Al O Al O O O O Al O Al O Al Al O O Sn O O O O", "tags": "100111101110010111010010101001011010100111000111111010001110000100111010112212212112222221111121121222211212222121211112221111112122212121211122111111111111111111111", "positions_angstrom": [[4.819, 4.821, 14.065], [10.06, 7.42, 6.436], [2.42, 7.739, 7.574], [3.557, 7.896, 9.824], [10.285, 0.698, 12.707], [0.794, 3.435, 9.649], [8.411, 5.807, 10.249], [6.4, 3.985, 6.982], [5.07, 10.223, 10.422], [4.024, 0.811, 11.082], [7.55, 1.488, 12.704], [7.18, 6.887, 6.13], [9.618, 8.591, 7.488], [8.84, 0.739, 13.412], [2.889, 2.609, 8.498], [0.625, 9.411, 9.912], [10.247, 3.108, 10.822], [7.776, 4.381, 9.762], [6.654, 5.325, 6.04], [0.084, 4.136, 12.031], [2.307, 5.9, 5.779], [6.117, 7.909, 5.399], [5.022, 3.76, 11.108], [0.992, 3.598, 6.972], [4.111, 4.55, 10.063], [8.722, 7.001, 5.57], [10.142, 7.253, 11.452], [6.251, 1.048, 8.546], [8.091, 9.01, 7.852], [4.743, 2.22, 10.763], [3.432, 8.661, 8.424], [2.455, 0.744, 10.601], [3.138, 10.097, 14.818], [0.709, 1.144, 8.42], [6.514, 4.169, 10.728], [4.889, 4.062, 7.552], [8.547, 6.544, 11.695], [2.571, 5.163, 8.253], [4.986, 8.916, 6.024], [2.072, 8.436, 11.872], [1.581, 0.125, 9.365], [7.211, 7.411, 11.984], [0.806, 8.001, 5.532], [0.138, 6.085, 7.197], [6.625, 2.439, 6.401], [5.289, 3.704, 15.139], [7.256, 0.863, 11.214], [5.807, 6.102, 13.93], [10.356, 1.573, 11.352], [8.836, 3.22, 10.06], [3.137, 7.329, 11.274], [2.778, 10.134, 8.417], [0.565, 8.665, 11.358], [1.266, 2.675, 8.307], [3.678, 4.028, 8.618], [6.469, 0.862, 6.921], [2.254, 5.994, 11.361], [5.885, 7.426, 12.969], [6.333, 1.357, 13.79], [7.447, 4.266, 8.182], [7.717, 10.283, 6.865], [4.834, 8.659, 7.63], [3.55, 8.438, 5.337], [6.576, 0.16, 9.898], [1.484, 5.181, 7.027], [7.299, 7.582, 7.615], [4.648, 4.128, 12.618], [7.632, 9.506, 9.361], [8.866, 5.68, 12.99], [5.354, 0.035, 5.996], [4.506, 7.346, 12.13], [2.321, 7.546, 5.96], [1.553, 2.883, 17.065], [8.38, 2.768, 17.253], [3.44, 4.277, 23.507], [5.886, 7.772, 23.555], [7.867, 8.95, 17.622], [6.205, 6.02, 21.743], [7.322, 0.772, 22.023], [5.132, 7.003, 18.514], [3.485, 6.017, 21.547], [5.764, 3.256, 17.561], [3.781, 1.975, 18.295], [8.739, 9.519, 21.546], [7.323, 4.271, 22.029], [8.693, 7.772, 23.504], [3.439, 0.773, 23.498], [2.074, 7.769, 22.025], [5.881, 0.767, 23.548], [0.955, 4.318, 18.399], [2.048, 0.438, 19.932], [7.018, 1.375, 19.595], [6.161, 8.758, 18.501], [4.702, 10.068, 19.131], [8.687, 0.774, 23.499], [7.164, 7.641, 19.895], [1.806, 6.01, 15.546], [9.987, 6.02, 23.132], [0.362, 2.626, 19.344], [2.074, 4.271, 22.029], [4.739, 9.518, 23.126], [6.204, 2.522, 21.741], [0.959, 9.52, 21.745], [3.778, 3.278, 16.566], [2.937, 5.037, 17.51], [5.884, 4.267, 23.558], [2.713, 2.409, 14.965], [8.733, 2.525, 21.547], [4.736, 6.018, 23.134], [2.071, 0.772, 22.027], [3.484, 2.528, 21.548], [6.725, 5.813, 19.213], [7.326, 7.769, 22.028], [1.13, 1.141, 18.297], [0.955, 6.019, 21.738], [5.216, 9.437, 16.752], [2.544, 10.136, 17.619], [9.46, 4.491, 18.706], [5.419, 2.686, 19.519], [8.691, 4.277, 23.504], [3.487, 9.517, 21.542], [0.954, 2.52, 21.737], [7.863, 4.061, 15.09], [2.596, 7.844, 19.774], [2.095, 4.667, 19.926], [7.271, 3.935, 19.884], [8.782, 2.533, 19.3], [7.474, 5.862, 17.427], [9.986, 9.519, 23.134], [3.492, 6.037, 19.338], [0.636, 7.768, 23.554], [0.63, 0.772, 23.556], [4.736, 2.52, 23.134], [4.879, 1.332, 16.115], [0.634, 4.268, 23.555], [-0.09, 9.63, 12.432], [3.443, 7.771, 23.497], [8.889, 4.746, 16.726], [9.985, 2.52, 23.132], [6.808, 2.517, 15.931], [4.948, 4.67, 19.674], [9.047, 10.184, 16.781], [6.21, 9.518, 21.735], [8.733, 6.022, 21.546], [5.628, 10.274, 14.965], [4.228, 0.314, 17.515], [10.298, 8.818, 16.02], [9.024, 4.048, 13.665], [6.034, 8.779, 13.817], [3.923, 0.715, 12.665], [2.493, 7.647, 16.196], [10.316, 3.562, 14.844], [3.11, 9.54, 19.75], [9.682, 0.594, 18.473], [0.93, 2.315, 15.327], [8.072, 2.993, 12.649], [0.782, 5.766, 12.256], [2.786, 1.02, 13.878], [0.535, 0.774, 16.219], [0.998, 1.19, 13.677], [1.675, 9.383, 15.93], [0.284, 5.515, 16.804], [7.44, 0.524, 15.886], [0.95, 6.307, 13.872], [3.4, 5.095, 14.789]]}, "run_times": ["melt and quench of 2 cells with the learned potential PET-MAD, 64 runs (165 atoms): 2,051 to 6,573 s each on 4 vCPUs (AMD EPYC, Intel Xeon).", "r²SCAN relaxation, 127 runs (165 atoms): 98 to 1,062 s each on 16 vCPUs (AMD EPYC, Intel Xeon).", "HSE06 single point, 3 runs (165 atoms): 389 to 684 s each on 16 vCPUs (AMD EPYC)."]}